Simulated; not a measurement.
{"formula": "BaGeTe3", "space_group": "C2/m", "property": "band gap", "method": {"name": "HSE06, without phonons or spin–orbit coupling, but for the values that name the coupling", "program": "dft", "known_error": "In our tests on 150 semiconductors to which it gave 1 to 4 eV, HSE06 missed the measured gap by 0.3 eV on average, and was up to about 1 eV too narrow in ionic ones."}, "notes": ["HSE06's band edges were sought on its k-mesh, at points where the ground state's bands lie at or near their edges, and where its own levels pointed to a narrower gap. So a place that symmetry doesn't fix is usually taken from those bands, and is only rough.", "The change that spin–orbit coupling makes to the gap is from HSE06 made self-consistent with it.", "In our tests on 16 gaps under 4 eV, HSE06 with the coupling was 0.2 eV narrower than measured on average, and it can be 1 eV narrower in an ionic crystal.", "Coordinates of k are in the reciprocal axes of the conventional cell."], "values": {"band_gap_eV": 1.0, "gap_type": "indirect, but nearly direct", "valence_top_at": "Γ", "conduction_bottom_at": "near k = (0, 0.08, 0)", "least_direct_gap_eV": 1.01, "least_direct_gap_at": "Γ", "band_gap_with_spin_orbit_eV": 0.83, "least_direct_gap_with_spin_orbit_eV": 0.84}, "structure": {"cell": {"a": 12.859, "b": 10.406, "c": 5.399, "beta": 92.04}, "sites": [["Ba", "4i", 0.1939, 0, 0.7737], ["Ge", "4g", 0, 0.3317, 0], ["Te", "4i", 0.3915, 0, 0.249], ["Te", "8j", 0.1363, 0.2125, 0.2672]], "relaxed_in": "r²SCAN+rVV10", "starting_structure": "a calculated one from the Alexandria database"}, "ground_state": {"method": "r²SCAN+rVV10", "program": "dft", "energy_above_hull_meV_per_atom": 98, "band_gap_eV": 0.63, "band_gap_with_spin_orbit_eV": 0.49, "magnetic_order": "none"}, "notes_on_the_results": {"notes": ["At their nearest, the two edges' k-points lie 0.05 Å⁻¹ apart."]}, "run_times": {"this_property": ["HSE06 single point with band energies (10 atoms, 54 k-points, bands at 7 k-points): 22 s on 32 vCPUs (AMD EPYC).", "HSE06 single point with band energies (10 atoms, 12 k-points, bands at 1 k-point): 11 s on 16 vCPUs (AMD EPYC).", "HSE06+SOC single point with band energies (10 atoms, 12 k-points, bands at 1 k-point): 36 s on 32 vCPUs (AMD EPYC).", "Together these used 34 vCPU-minutes."]}}